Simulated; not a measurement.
{"formula": "Na5GeAs3", "space_group": "P2_1/c", "property": "effective masses", "method": {"name": "r²SCAN without spin–orbit coupling or phonons, as the bare bands' conductivity masses, averaged over each edge's carriers at 300 K", "program": "The DFT code and BoltzTraP2 26.3.1", "known_error": "In our tests against HSE06 with spin–orbit coupling, r²SCAN's mean masses were 8% off for the electrons of 12 semiconductors and 13% off for the holes of nine, which were mostly too light."}, "notes": ["A carrier's mass is the harmonic mean over directions.", "The distance to the next band is the least at one k-point, among the states within 0.1 eV of the edge.", "Coordinates of k are in the reciprocal axes of the conventional cell."], "caution": "Some of these results are doubtful; see the notes after them.", "values": {"electron_mass_mₑ": 0.87, "electron_masses_by_direction_mₑ": {"along b": 0.58, "normal to the ab plane": 0.65, "along a": 5.0}, "electron_density_of_states_mass_mₑ": 2.1, "effective_density_of_conduction_states_at_300_K_per_cm3": 7.5e+19, "conduction_bottom_at": "near k = (0, 0.42, 0)", "distance_to_the_next_conduction_band_eV": 0.0, "hole_mass_mₑ": 1.2, "hole_masses_by_direction_mₑ": {"along b": 0.59, "at 14° from the normal to the ab plane": 2.1, "at 14° from a": 3.2}, "hole_density_of_states_mass_mₑ": 1.7, "effective_density_of_valence_states_at_300_K_per_cm3": 5.7e+19, "valence_top_at": "Γ", "distance_to_the_next_valence_band_eV": 0.0}, "structure": {"cell": {"a": 8.282, "b": 7.527, "c": 15.771, "beta": 121.61}, "sites": [["Na", "4e", 0.0035, 0.1632, 0.0809], ["Na", "4e", 0.0797, 0.0044, 0.7578], ["Na", "4e", 0.2624, 0.5179, 0.0868], ["Na", "4e", 0.3154, 0.6463, 0.7421], ["Na", "4e", 0.4153, 0.0351, 0.0852], ["Ge", "4e", 0.341, 0.1438, 0.4122], ["As", "4e", 0.072, 0.235, 0.9182], ["As", "4e", 0.3427, 0.6903, 0.9329], ["As", "4e", 0.359, 0.2396, 0.2697]], "relaxed_in": "r²SCAN", "starting_structure": "a measured one from the Crystallography Open Database"}, "ground_state": {"method": "r²SCAN", "program": "dft", "energy_above_hull_meV_per_atom": 0, "magnetic_order": "none"}, "notes_on_the_results": {"notes": ["HSE06 puts the conduction bottom at Γ, so the electrons' masses may differ from these.", "The remaining notes are on the crystal's structure and ground state.", "At its size, the gap in r²SCAN is typically 20 to 40% too narrow, by our tests, and can be under half the real one."]}, "run_times": {"this_property": ["r²SCAN single point with band energies, 7 runs (36 atoms, 18 k-points): from 8 s (bands at 1 k-point) to 2.1 min (bands at 320 k-points) on 16 vCPUs (AMD EPYC), summing to 8.7 min.", "BoltzTraP2, band interpolation and Boltzmann transport (36 atoms, 10 bands, 660 irreducible k-points): 10 s on 4 vCPUs (AMD EPYC).", "Together these used 2.3 vCPU-hours."]}}